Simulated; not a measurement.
{"formula": "Sc2GeTe", "space_group": "R-3m", "property": "optical response and colour of a metal", "method": {"name": "r²SCAN", "program": "dft", "known_error": "In our tests on 21 metals, its reflectance near 633 nm missed the measured one by 4 percentage points in the median, but by 19 to 28 in copper, TiN and AuAl₂, and in an earlier test by 38 in VN."}, "notes": ["The spectrum is that of independent particles, without local fields or spin–orbit coupling. The free electrons' damping isn't calculated, but taken as 0.1 eV. The transitions between bands are smeared by 0.1 eV, and their lifetimes, which would smooth peaks and dips, are left out.", "A reflectance is a flat surface's at normal incidence, and the colour is that of its mirror reflection in daylight. They and ε are means over polarisations. The film is free-standing and has that mean ε, and the sunlight is AM1.5G. The sphere is far smaller than the wavelength, and a value for a range is a mean over photon energy.", "The lowest plasmon is taken as the first energy at which ε₁ rises through zero with an ε₂ under 2, or under 5 if that zero is sharp. The strongest peak of energy loss can lie far higher. Over 8 eV ε₁ often grazes zero, so the plasmon can be many eV wide, and another zero could have counted. Its energy hasn't been tested against measurement."], "caution": "The crystal's structure or ground state is in some doubt; see the notes after the results.", "structure": {"cell": {"a": 4.013, "c": 20.126}, "sites": [["Sc", "6c", 0, 0, 0.2612], ["Ge", "3a", 0, 0, 0], ["Te", "3b", 0, 0, 0.5]], "relaxed_in": "r²SCAN", "starting_structure": "a calculated one from the Alexandria database"}, "values": {"unscreened_plasma_energy_of_free_electrons_eV": 2.17, "least_unscreened_plasma_energy_over_polarisations_eV": 2.09, "polarisation_of_plasmon_and_onset": "none, as they are those of the mean ε", "lowest_plasmon_eV": 16.34, "interband_onset_eV": null, "reflectance_percent": {"450 nm": 41, "550 nm": 39, "633 nm": 44, "650 nm": 45}, "permittivity_at_633_nm": {"ε1": 4.8, "ε2": 14}, "interband_ε2": {"0.5 eV": 3.8, "0.75 eV": 7.3, "1 eV": 14, "1.25 eV": 19, "1.5 eV": 19, "2 eV": 14, "3 eV": 13, "5 eV": 7.5}, "colour_CIELAB": {"L*": 70, "a*": 4, "b*": 0, "C*": 4}, "sunlight_absorbed_by_an_opaque_piece_percent": 56, "daylight_through_a_10_nm_film_percent": 35, "width_of_hyperbolic_range_eV": 0.0, "absorption_of_a_small_sphere_in_water_um2_per_um3": {"400 to 700 nm": 14, "700 to 1350 nm": 4.4}, "mean_interband_ε2_from_800_to_2500_nm": 13}, "ground_state": {"method": "r²SCAN", "program": "dft", "energy_above_hull_meV_per_atom": 20, "magnetic_order": "none"}, "notes_on_the_results": {"notes": ["The free electrons' plasma energy is 2.17 eV (2.2 across c and 2.1 along c). The mean ε₁ first rises through zero at 0.47 eV, but with an ε₂ of 9.0 that is too damped to count as a plasmon. The lowest zero that is sharp, or has little loss, is the plasmon at 16.34 eV.", "Up to 8 eV, the mean ε₂ of the transitions between bands has a local peak of 19 at 1.5 eV. It is already over 1 at 0.3 eV, the lowest energy that is looked at, so no onset is given. A clear window, in which it stays under 1 just above the plasmon, is looked for only where the plasmon lies under 5 eV.", "The absorption of a small sphere of it in water has no strong, clear peak between 0.5 and 5 eV, but rises to 64 μm² per μm³ by 5 eV. The sphere's plasmon needs ε₁ near −3.5 and a small ε₂.", "From 5.14 eV to 6.01 eV, ε₁ is negative for one polarisation and positive for another, and that is the widest of several such stretches. But to count as hyperbolic it has to be larger in size than ε₂ in both, and no such range is 0.05 eV wide. Within that stretch it comes nearest at 5.84 eV, where ε is −1.0 + 6.6i across c and 1.6 + 8.2i along c.", "The remaining notes are on the crystal's structure and ground state.", "The crystal lies 20 meV per atom above another structure of this formula, one built by analogy with a form of Sc₂CTe, in space group P6_3/mmc."]}, "run_times": {"this_property": ["r²SCAN single point with independent-particle optics (4 atoms, 784 k-points, 37 empty bands): 7.9 min on 4 vCPUs (AMD EPYC)."]}}